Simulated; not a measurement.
{"formula": "BaCa(HPO4)2", "space_group": "P2_1/c", "property": "band gap under pressure", "method": {"name": "r²SCAN, from cells of slightly less and more volume with the shape and atoms relaxed, at 0 K", "program": "dft", "known_error": "In our tests of r²SCAN on nine mostly stiff crystals without moments, the gap's dE/d ln V was on average 1.0 eV from the measured one and its dE/dP 7 meV per GPa, though a soft crystal's error per GPa can be many times that."}, "notes": ["The remaining notes are on the crystal's structure and ground state.", "The gap in r²SCAN is typically 20 to 30% too narrow, by our tests."], "structure": {"cell": {"a": 9.855, "b": 7.931, "c": 9.538, "beta": 115.64}, "sites": [["Ba", "4e", 0.2251, 0.1435, 0.0528], ["Ca", "4e", 0.2755, 0.6414, 0.2117], ["H", "4e", 0.0496, 0.6644, 0.3407], ["H", "4e", 0.4912, -0.0275, 0.3745], ["P", "4e", 0.0729, 0.5655, 0.836], ["P", "4e", 0.4988, 0.7395, 0.5751], ["O", "4e", 0.0264, 0.7345, 0.8951], ["O", "4e", 0.0766, 0.5287, 0.2561], ["O", "4e", 0.1412, 0.6095, 0.7245], ["O", "4e", 0.1779, 0.0284, 0.481], ["O", "4e", 0.3509, 0.6627, 0.557], ["O", "4e", 0.3611, 0.1377, 0.8271], ["O", "4e", 0.4859, 0.0892, 0.3283], ["O", "4e", 0.4941, 0.7159, 0.9167]], "relaxed_in": "r²SCAN", "starting_structure": "a measured one from the Crystallography Open Database"}, "values": {"gap_slope_with_pressure_meV_per_GPa": 100, "gap_slope_with_log_volume_eV": -6.28, "least_direct_gap_slope_with_log_volume_eV": -6.28, "hydrostatic_bulk_modulus_GPa": 62.6}, "ground_state": {"method": "r²SCAN", "program": "dft", "energy_above_hull_meV_per_atom": 0, "band_gap_eV": 6.21, "magnetic_order": "none"}, "notes_on_the_results": {"notes": ["With 2% less and more volume (steps of 0.02 in ln V), and the shape and atoms relaxed, the pressure changes by +1.31 and −1.19 GPa, which is a bulk modulus of 62.6 GPa. Each 1% of volume changes a by 0.36%, b by 0.13% and c by 0.45%, and the angles too.", "The r²SCAN gap changes by +125 meV when squeezed and by −126 meV when stretched, so dE/d ln V is −6.28 eV and dE/dP is 100.3 meV per GPa.", "The gap stays direct, so the least direct gap has nearly the same slope."]}, "run_times": {"this_property": ["r²SCAN relaxation in a fixed cell, 7 runs (56 atoms, 64 k-points): from 27 s (2 steps) to 68 s (8 steps) on 16 vCPUs (AMD EPYC), summing to 6.0 min.", "r²SCAN single point with band energies, 3 runs (56 atoms, 16 k-points, bands at 41 k-points): 19 to 22 s each on 16 vCPUs (AMD EPYC), summing to 62 s.", "Together these used 1.9 vCPU-hours."]}}